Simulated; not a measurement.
{"material": "amorphous Al₀.₇Ba₀.₃O₁.₃₅ on 4H-SiC", "family": "amorphous insulators on GaN and silicon carbide", "design": {"channel": "4H-SiC", "host": "Al", "guest": "Ba", "share": 0.3, "nitrogen": 0}, "what": "one periodic stack of amorphous Al₀.₇Ba₀.₃O₁.₃₅ and 4H-SiC(0001), with two interfaces", "formula": "Al30Ba13C120H24O70Si120", "method": "Quenched from the melt with the learned potential PET-MAD, and partly relaxed in r²SCAN with the channel's inner planes held. The barriers use this stack's line-up, HSE06 edges for the channel, and dielectric-dependent PBE0 edges for the vibrating glass. The channel is two mirrored halves, whose backs are capped with hydrogen and face each other across a gap.", "check_against_measurements": {"summary": "Barriers for holes were compared with 18 photoemission values from three groups, mostly of simple oxides on GaN. A change of insulator within one group's values was 0.63 eV off, against 1.03 eV for predicting no change, but among the metal oxides alone it was hardly better than predicting no change. Barriers for electrons failed the same check (1.6 eV off, no better than no change), and oxynitrides, the interface's own dipole and the other properties are unchecked.", "properties": {"barrier for holes": {"bar": "missed, with an error in a change of 0.63 eV, where 0.5 was allowed and predicting no change gives 1.03", "least_change_taken_as_resolved": "0.65 eV"}}, "failed": {"barrier for electrons": "an error in a change of 1.63 eV, against a bar of 0.50 and 1.60 for predicting no change"}}, "known_limit": "Against 12 measured cases on GaN and SiC, ten of this method's conduction edges were within about 0.8 eV, as often high as low. MgO's was about 3 eV too low, and that of an oxide of Al and Ti 1.5 eV too high. So a change in the barrier for electrons between insulators was no better than predicting none.", "caveats": ["By our own rule, a cell is partly crystallised if its cations' strongest Bragg peak is over half a perfect crystal's. Glassy ones have 0.15 to 0.4 of it, and some lie between.", "The hybrid's gaps of these glasses can miss those of real films by about 2 eV either way. Silica's is 9.9 eV against a measured 8.9 (Afanas'ev and Stesmans, 2000), and MgO's barriers on GaN are 2.3 eV for holes and 0.1 for electrons, against a measured 1.2 and 2.8 (Supardan and colleagues, 2019)."], "against_photoemission": "This very pair wasn't compared. In the check's Al₂O₃ on 4H-SiC, the insulator's conduction edge over the channel's valence edge is 0.82 eV below one group's measured value, and the barrier for holes is 0.71 eV above one group's measured value. This design may miss by another amount.", "quench_ps": 13.8, "partly_crystallised": false, "strongest_bragg_peak_of_the_cations": 0.21, "barriers_ev": {"electrons": 1.407, "holes": 2.096}, "r2scan_gap_at_one_k_point_ev": 0.906, "largest_force_left_ev_angstrom": 0.08, "structure_from_learned_potential": {"lattice_angstrom": [[9.228, 5.328, 0.0], [-9.228, 5.328, 0.0], [0.0, 0.0, 45.99]], "sites_fractional": [["Si", 0.0024, 0.5035, 0.5985], ["Si", 0.1655, 0.8363, 0.5963], ["Si", 0.9941, 0.9992, 0.5944], ["Si", 0.1644, 0.3337, 0.5873], ["Si", 0.3359, 0.6769, 0.5964], ["Si", 0.3345, 0.1693, 0.5951], ["Si", 0.5025, 0.5018, 0.5966], ["Si", 0.6648, 0.8346, 0.5952], ["Si", 0.4999, 0.0042, 0.5955], ["Si", 0.6676, 0.3358, 0.5964], ["Si", 0.8323, 0.6679, 0.5966], ["Si", 0.8332, 0.1643, 0.5972], ["C", 0.167, 0.6697, 0.5832], ["C", 0.3325, 0.0022, 0.5819], ["C", 0.1656, 0.1669, 0.5813], ["C", 0.3339, 0.5038, 0.584], ["C", 0.5, 0.8369, 0.5812], ["C", 0.5001, 0.3353, 0.5822], ["C", 0.6658, 0.6675, 0.5822], ["C", 0.8309, 0.9998, 0.5814], ["C", 0.6684, 0.1699, 0.5829], ["C", 0.8354, 0.5019, 0.5831], ["C", 0.9981, 0.8336, 0.5821], ["C", 0.9982, 0.3351, 0.5822], ["Si", 0.1665, 0.6677, 0.5417], ["Si", 0.3334, 0.0001, 0.5411], ["Si", 0.1663, 0.1658, 0.54], ["Si", 0.3345, 0.5017, 0.5408], ["Si", 0.4998, 0.8343, 0.5408], ["Si", 0.5007, 0.3337, 0.5412], ["Si", 0.667, 0.6667, 0.5413], ["Si", 0.8322, 0.9995, 0.5409], ["Si", 0.6669, 0.1672, 0.5416], ["Si", 0.8339, 0.5005, 0.5418], ["Si", 0.9991, 0.8325, 0.5412], ["Si", 0.9985, 0.3336, 0.5406], ["C", 0.1667, 0.5, 0.5276], ["C", 0.3333, 0.8333, 0.5276], ["C", 0.1667, 1.0, 0.5276], ["C", 0.3333, 0.3333, 0.5276], ["C", 0.5, 0.6667, 0.5276], ["C", 0.5, 0.1667, 0.5276], ["C", 0.6667, 0.5, 0.5276], ["C", 0.8333, 0.8333, 0.5276], ["C", 0.6667, 1.0, 0.5276], ["C", 0.8333, 0.3333, 0.5276], ["C", 0.0, 0.6667, 0.5276], ["C", 0.0, 0.1667, 0.5276], ["Si", 0.1667, 0.5, 0.4864], ["Si", 0.3333, 0.8333, 0.4864], ["Si", 0.1667, 1.0, 0.4864], ["Si", 0.3333, 0.3333, 0.4864], ["Si", 0.5, 0.6667, 0.4864], ["Si", 0.5, 0.1667, 0.4864], ["Si", 0.6667, 0.5, 0.4864], ["Si", 0.8333, 0.8333, 0.4864], ["Si", 0.6667, 1.0, 0.4864], ["Si", 0.8333, 0.3333, 0.4864], ["Si", 0.0, 0.6667, 0.4864], ["Si", 0.0, 0.1667, 0.4864], ["C", 0.1667, 0.6667, 0.4727], ["C", 0.3333, 0.0, 0.4727], ["C", 0.1667, 0.1667, 0.4727], ["C", 0.3333, 0.5, 0.4727], ["C", 0.5, 0.8333, 0.4727], ["C", 0.5, 0.3333, 0.4727], ["C", 0.6667, 0.6667, 0.4727], ["C", 0.8333, 0.0, 0.4727], ["C", 0.6667, 0.1667, 0.4727], ["C", 0.8333, 0.5, 0.4727], ["C", 0.0, 0.8333, 0.4727], ["C", 0.0, 0.3333, 0.4727], ["Si", 0.1667, 0.6667, 0.4316], ["Si", 0.3333, 0.0, 0.4316], ["Si", 0.1667, 0.1667, 0.4316], ["Si", 0.3333, 0.5, 0.4316], ["Si", 0.5, 0.8333, 0.4316], ["Si", 0.5, 0.3333, 0.4316], ["Si", 0.6667, 0.6667, 0.4316], ["Si", 0.8333, 0.0, 0.4316], ["Si", 0.6667, 0.1667, 0.4316], ["Si", 0.8333, 0.5, 0.4316], ["Si", 0.0, 0.8333, 0.4316], ["Si", 0.0, 0.3333, 0.4316], ["C", 1.0, 0.5, 0.4181], ["C", 0.1667, 0.8333, 0.4181], ["C", 0.0, 0.0, 0.4181], ["C", 0.1667, 0.3333, 0.4181], ["C", 0.3333, 0.6667, 0.4181], ["C", 0.3333, 0.1667, 0.4181], ["C", 0.5, 0.5, 0.4181], ["C", 0.6667, 0.8333, 0.4181], ["C", 0.5, 1.0, 0.4181], ["C", 0.6667, 0.3333, 0.4181], ["C", 0.8333, 0.6667, 0.4181], ["C", 0.8333, 0.1667, 0.4181], ["Si", 1.0, 0.5, 0.3769], ["Si", 0.1667, 0.8333, 0.3769], ["Si", 0.0, 0.0, 0.3769], ["Si", 0.1667, 0.3333, 0.3769], ["Si", 0.3333, 0.6667, 0.3769], ["Si", 0.3333, 0.1667, 0.3769], ["Si", 0.5, 0.5, 0.3769], ["Si", 0.6667, 0.8333, 0.3769], ["Si", 0.5, 1.0, 0.3769], ["Si", 0.6667, 0.3333, 0.3769], ["Si", 0.8333, 0.6667, 0.3769], ["Si", 0.8333, 0.1667, 0.3769], ["C", 0.1667, 0.6667, 0.3632], ["C", 0.3333, 0.0, 0.3632], ["C", 0.1667, 0.1667, 0.3632], ["C", 0.3333, 0.5, 0.3632], ["C", 0.5, 0.8333, 0.3632], ["C", 0.5, 0.3333, 0.3632], ["C", 0.6667, 0.6667, 0.3632], ["C", 0.8333, 0.0, 0.3632], ["C", 0.6667, 0.1667, 0.3632], ["C", 0.8333, 0.5, 0.3632], ["C", 0.0, 0.8333, 0.3632], ["C", 0.0, 0.3333, 0.3632], ["H", 0.1667, 0.6667, 0.3399], ["H", 0.3333, 0.0, 0.3399], ["H", 0.1667, 0.1667, 0.3399], ["H", 0.3333, 0.5, 0.3399], ["H", 0.5, 0.8333, 0.3399], ["H", 0.5, 0.3333, 0.3399], ["H", 0.6667, 0.6667, 0.3399], ["H", 0.8333, 0.0, 0.3399], ["H", 0.6667, 0.1667, 0.3399], ["H", 0.8333, 0.5, 0.3399], ["H", 0.0, 0.8333, 0.3399], ["H", 0.0, 0.3333, 0.3399], ["Si", 0.0067, 0.5107, 0.999], ["Si", 0.1697, 0.8391, 0.9993], ["Si", 0.9956, 0.0016, 0.0013], ["Si", 0.1663, 0.3381, 0.0012], ["Si", 0.335, 0.6691, 0.9972], ["Si", 0.3311, 0.1679, 0.0006], ["Si", 0.5029, 0.5032, 0.9984], ["Si", 0.6687, 0.836, 0.9989], ["Si", 0.4991, 0.0023, 0.9998], ["Si", 0.6635, 0.3356, 0.0002], ["Si", 0.8351, 0.6704, 0.9991], ["Si", 0.8331, 0.1747, 0.0008], ["C", 0.172, 0.6732, 0.0133], ["C", 0.3342, 0.0035, 0.0137], ["C", 0.1645, 0.1685, 0.0142], ["C", 0.336, 0.5045, 0.0123], ["C", 0.5001, 0.8346, 0.012], ["C", 0.4985, 0.3356, 0.0134], ["C", 0.6679, 0.6692, 0.0132], ["C", 0.8317, 0.0048, 0.0137], ["C", 0.6647, 0.1699, 0.0141], ["C", 0.834, 0.5018, 0.0124], ["C", 0.0013, 0.8369, 0.0133], ["C", 0.001, 0.3403, 0.0136], ["Si", 0.1681, 0.6678, 0.0543], ["Si", 0.3334, 0.0003, 0.0547], ["Si", 0.1662, 0.1667, 0.0551], ["Si", 0.3343, 0.5016, 0.0542], ["Si", 0.4995, 0.8329, 0.054], ["Si", 0.4999, 0.3339, 0.0547], ["Si", 0.6667, 0.667, 0.0543], ["Si", 0.8328, 0.0006, 0.0548], ["Si", 0.6661, 0.1672, 0.055], ["Si", 0.8334, 0.5002, 0.0542], ["Si", 0.0002, 0.8337, 0.0546], ["Si", 0.0001, 0.3348, 0.0548], ["C", 0.1667, 0.5, 0.0683], ["C", 0.3333, 0.8333, 0.0683], ["C", 0.1667, 1.0, 0.0683], ["C", 0.3333, 0.3333, 0.0683], ["C", 0.5, 0.6667, 0.0683], ["C", 0.5, 0.1667, 0.0683], ["C", 0.6667, 0.5, 0.0683], ["C", 0.8333, 0.8333, 0.0683], ["C", 0.6667, 1.0, 0.0683], ["C", 0.8333, 0.3333, 0.0683], ["C", 0.0, 0.6667, 0.0683], ["C", 0.0, 0.1667, 0.0683], ["Si", 0.1667, 0.5, 0.1095], ["Si", 0.3333, 0.8333, 0.1095], ["Si", 0.1667, 1.0, 0.1095], ["Si", 0.3333, 0.3333, 0.1095], ["Si", 0.5, 0.6667, 0.1095], ["Si", 0.5, 0.1667, 0.1095], ["Si", 0.6667, 0.5, 0.1095], ["Si", 0.8333, 0.8333, 0.1095], ["Si", 0.6667, 1.0, 0.1095], ["Si", 0.8333, 0.3333, 0.1095], ["Si", 0.0, 0.6667, 0.1095], ["Si", 0.0, 0.1667, 0.1095], ["C", 0.1667, 0.6667, 0.1232], ["C", 0.3333, 0.0, 0.1232], ["C", 0.1667, 0.1667, 0.1232], ["C", 0.3333, 0.5, 0.1232], ["C", 0.5, 0.8333, 0.1232], ["C", 0.5, 0.3333, 0.1232], ["C", 0.6667, 0.6667, 0.1232], ["C", 0.8333, 0.0, 0.1232], ["C", 0.6667, 0.1667, 0.1232], ["C", 0.8333, 0.5, 0.1232], ["C", 0.0, 0.8333, 0.1232], ["C", 0.0, 0.3333, 0.1232], ["Si", 0.1667, 0.6667, 0.1643], ["Si", 0.3333, 0.0, 0.1643], ["Si", 0.1667, 0.1667, 0.1643], ["Si", 0.3333, 0.5, 0.1643], ["Si", 0.5, 0.8333, 0.1643], ["Si", 0.5, 0.3333, 0.1643], ["Si", 0.6667, 0.6667, 0.1643], ["Si", 0.8333, 0.0, 0.1643], ["Si", 0.6667, 0.1667, 0.1643], ["Si", 0.8333, 0.5, 0.1643], ["Si", 0.0, 0.8333, 0.1643], ["Si", 0.0, 0.3333, 0.1643], ["C", 1.0, 0.5, 0.1778], ["C", 0.1667, 0.8333, 0.1778], ["C", 0.0, 0.0, 0.1778], ["C", 0.1667, 0.3333, 0.1778], ["C", 0.3333, 0.6667, 0.1778], ["C", 0.3333, 0.1667, 0.1778], ["C", 0.5, 0.5, 0.1778], ["C", 0.6667, 0.8333, 0.1778], ["C", 0.5, 1.0, 0.1778], ["C", 0.6667, 0.3333, 0.1778], ["C", 0.8333, 0.6667, 0.1778], ["C", 0.8333, 0.1667, 0.1778], ["Si", 1.0, 0.5, 0.219], ["Si", 0.1667, 0.8333, 0.219], ["Si", 0.0, 0.0, 0.219], ["Si", 0.1667, 0.3333, 0.219], ["Si", 0.3333, 0.6667, 0.219], ["Si", 0.3333, 0.1667, 0.219], ["Si", 0.5, 0.5, 0.219], ["Si", 0.6667, 0.8333, 0.219], ["Si", 0.5, 1.0, 0.219], ["Si", 0.6667, 0.3333, 0.219], ["Si", 0.8333, 0.6667, 0.219], ["Si", 0.8333, 0.1667, 0.219], ["C", 0.1667, 0.6667, 0.2327], ["C", 0.3333, 0.0, 0.2327], ["C", 0.1667, 0.1667, 0.2327], ["C", 0.3333, 0.5, 0.2327], ["C", 0.5, 0.8333, 0.2327], ["C", 0.5, 0.3333, 0.2327], ["C", 0.6667, 0.6667, 0.2327], ["C", 0.8333, 0.0, 0.2327], ["C", 0.6667, 0.1667, 0.2327], ["C", 0.8333, 0.5, 0.2327], ["C", 0.0, 0.8333, 0.2327], ["C", 0.0, 0.3333, 0.2327], ["H", 0.1667, 0.6667, 0.256], ["H", 0.3333, 0.0, 0.256], ["H", 0.1667, 0.1667, 0.256], ["H", 0.3333, 0.5, 0.256], ["H", 0.5, 0.8333, 0.256], ["H", 0.5, 0.3333, 0.256], ["H", 0.6667, 0.6667, 0.256], ["H", 0.8333, 0.0, 0.256], ["H", 0.6667, 0.1667, 0.256], ["H", 0.8333, 0.5, 0.256], ["H", 0.0, 0.8333, 0.256], ["H", 0.0, 0.3333, 0.256], ["O", 0.8425, 0.6751, 0.9643], ["Al", 0.3101, 0.3468, 0.9013], ["Ba", 0.3504, 0.0431, 0.917], ["O", 0.335, 0.9544, 0.7775], ["Al", 0.7373, 0.0893, 0.8926], ["O", 0.0319, 0.5377, 0.964], ["O", 0.5115, 0.4972, 0.9631], ["Al", 0.883, 0.6725, 0.9274], ["O", 0.3552, 0.6953, 0.6318], ["O", 0.5512, 0.8925, 0.6824], ["O", 0.6463, 0.1446, 0.7135], ["O", 0.9197, 0.2739, 0.7465], ["Al", 0.0211, 0.0676, 0.8036], ["Ba", 0.8247, 0.8946, 0.6775], ["Ba", 0.1461, 0.7645, 0.8614], ["O", 0.6257, 0.1605, 0.7709], ["O", 0.4856, 0.852, 0.7468], ["Al", 0.5765, 0.7772, 0.8656], ["O", 0.9157, 0.1367, 0.8213], ["O", 0.014, 0.5, 0.6331], ["O", 0.9791, 0.9145, 0.8237], ["O", 0.822, 0.1912, 0.9655], ["Al", 0.7179, 0.0705, 0.826], ["Al", 0.4008, 0.6862, 0.9225], ["O", 0.4823, 0.3366, 0.8281], ["Ba", 0.6791, 0.4055, 0.864], ["O", 0.2013, 0.1894, 0.8093], ["Al", 0.8912, 0.8165, 0.7574], ["O", 0.6612, 0.3475, 0.6321], ["O", 0.772, 0.4348, 0.7394], ["O", 0.2631, 0.0874, 0.733], ["Al", 0.1638, 0.6999, 0.9423], ["O", 0.4587, 0.3355, 0.9112], ["O", 0.5931, 0.9341, 0.8036], ["O", 0.817, 0.7269, 0.7234], ["Al", 0.6639, 0.5033, 0.6481], ["O", 0.6472, 0.163, 0.9118], ["O", 0.2891, 0.5068, 0.9032], ["O", 0.1018, 0.4686, 0.8447], ["Ba", 0.5098, 0.6542, 0.7953], ["Al", 0.3189, 0.7093, 0.7308], ["O", 0.9928, 0.0135, 0.9645], ["O", 0.2706, 0.3407, 0.8632], ["O", 0.014, 0.1361, 0.7054], ["O", 0.2627, 0.8289, 0.7171], ["O", 0.7766, 0.709, 0.786], ["Al", 0.0997, 0.4204, 0.7341], ["Al", 0.5882, 0.4285, 0.9387], ["O", 0.3677, 0.6002, 0.7095], ["Al", 0.6613, 0.1661, 0.9498], ["O", 0.2088, 0.3394, 0.7399], ["Al", 0.7002, 0.5367, 0.7227], ["Al", 0.9442, 0.2988, 0.8421], ["Ba", 0.0043, 0.3593, 0.9245], ["O", 0.3281, 0.6659, 0.9605], ["O", 0.7334, 0.5164, 0.9156], ["Ba", 0.9903, 0.0221, 0.8753], ["Al", 0.5064, 0.9764, 0.7765], ["O", 0.161, 0.1949, 0.9161], ["Al", 0.6014, 0.9596, 0.7175], ["Al", 0.2238, 0.9173, 0.747], ["O", 0.8949, 0.833, 0.9154], ["Al", 0.51, 0.8529, 0.6467], ["O", 0.6921, 0.4938, 0.6846], ["Al", 0.9234, 0.1082, 0.7388], ["Al", 0.1568, 0.1699, 0.953], ["O", 0.3145, 0.1588, 0.6303], ["Al", 0.1846, 0.1523, 0.7082], ["Ba", 0.2321, 0.4515, 0.661], ["O", 0.5082, 0.018, 0.9642], ["O", 0.1582, 0.3243, 0.9657], ["Ba", 0.4325, 0.2534, 0.7762], ["O", 0.6822, 0.8406, 0.9639], ["O", 0.6843, 0.7334, 0.8432], ["O", 0.8474, 0.1632, 0.6313], ["O", 0.1605, 0.8524, 0.6317], ["O", 0.401, 0.669, 0.8491], ["O", 0.6528, 0.8372, 0.6304], ["Al", 0.2645, 0.5049, 0.8624], ["O", 0.7719, 0.2595, 0.8288], ["O", 0.8165, 0.6578, 0.6323], ["Ba", 0.4439, 0.1352, 0.6814], ["O", 0.8249, 0.0415, 0.9176], ["O", 0.1799, 0.8433, 0.9638], ["O", 0.532, 0.4848, 0.739], ["O", 0.3321, 0.3141, 0.6926], ["Ba", 0.957, 0.5578, 0.7857], ["Al", 0.8304, 0.7418, 0.8237], ["O", 0.15, 0.0083, 0.6809], ["O", 0.184, 0.5833, 0.7548], ["O", 0.8982, 0.2317, 0.8769], ["O", 0.4979, 0.9978, 0.6309], ["O", 0.0038, 0.0042, 0.6296], ["O", 0.2632, 0.0697, 0.8636], ["O", 0.3092, 0.1624, 0.965], ["O", 0.7591, 0.9684, 0.7274], ["O", 0.9602, 0.0127, 0.7664], ["O", 0.659, 0.977, 0.8612], ["Al", 0.7411, 0.2583, 0.7434], ["O", 0.8947, 0.6281, 0.8354], ["Ba", 0.0377, 0.6935, 0.6858], ["Al", 0.3738, 0.4452, 0.7212], ["Al", 0.1561, 0.0078, 0.6441], ["O", 0.0456, 0.7997, 0.757], ["O", 0.302, 0.772, 0.9136], ["O", 0.5602, 0.7553, 0.903], ["Ba", 0.8323, 0.3007, 0.6714], ["Al", 0.3087, 0.2211, 0.841], ["O", 0.6462, 0.3209, 0.9629], ["Al", 0.8262, 0.9109, 0.9395], ["O", 0.0641, 0.4672, 0.6994], ["O", 0.0326, 0.664, 0.9142], ["O", 0.5099, 0.5004, 0.6321]]}, "structure_after_r2scan": {"lattice_angstrom": [[9.228, 5.328, 0.0], [-9.228, 5.328, 0.0], [0.0, 0.0, 45.99]], "sites_fractional": [["Si", 0.0024, 0.5011, 0.5988], ["Si", 0.1655, 0.8334, 0.5962], ["Si", 0.9939, 0.9967, 0.595], ["Si", 0.1637, 0.3313, 0.5872], ["Si", 0.3348, 0.6729, 0.5966], ["Si", 0.3341, 0.1667, 0.5955], ["Si", 0.503, 0.4992, 0.597], ["Si", 0.6654, 0.8324, 0.5955], ["Si", 0.4998, 0.0011, 0.5959], ["Si", 0.6672, 0.3323, 0.5965], ["Si", 0.832, 0.665, 0.597], ["Si", 0.8339, 0.1624, 0.5973], ["C", 0.1667, 0.6671, 0.5832], ["C", 0.333, 0.0002, 0.5821], ["C", 0.1652, 0.1647, 0.5815], ["C", 0.3341, 0.5011, 0.5841], ["C", 0.4998, 0.8342, 0.5816], ["C", 0.4997, 0.3327, 0.5824], ["C", 0.666, 0.6657, 0.5824], ["C", 0.8312, 0.9978, 0.5816], ["C", 0.6679, 0.1669, 0.5831], ["C", 0.835, 0.4995, 0.5833], ["C", 0.9978, 0.8313, 0.5823], ["C", 0.9981, 0.3334, 0.5822], ["Si", 0.1665, 0.6673, 0.5418], ["Si", 0.3338, 0.9999, 0.5413], ["Si", 0.1661, 0.1654, 0.5401], ["Si", 0.3343, 0.5011, 0.5407], ["Si", 0.4997, 0.834, 0.5411], ["Si", 0.5007, 0.3331, 0.5414], ["Si", 0.6671, 0.6663, 0.5415], ["Si", 0.8322, 0.999, 0.5411], ["Si", 0.6668, 0.1665, 0.5418], ["Si", 0.8341, 0.5003, 0.542], ["Si", 0.9986, 0.8319, 0.5414], ["Si", 0.9985, 0.3333, 0.5406], ["C", 0.1667, 0.5, 0.5276], ["C", 0.3333, 0.8333, 0.5276], ["C", 0.1667, 1.0, 0.5276], ["C", 0.3333, 0.3333, 0.5276], ["C", 0.5, 0.6667, 0.5276], ["C", 0.5, 0.1667, 0.5276], ["C", 0.6667, 0.5, 0.5276], ["C", 0.8333, 0.8333, 0.5276], ["C", 0.6667, 1.0, 0.5276], ["C", 0.8333, 0.3333, 0.5276], ["C", 0.0, 0.6667, 0.5276], ["C", 0.0, 0.1667, 0.5276], ["Si", 0.1667, 0.5, 0.4864], ["Si", 0.3333, 0.8333, 0.4864], ["Si", 0.1667, 1.0, 0.4864], ["Si", 0.3333, 0.3333, 0.4864], ["Si", 0.5, 0.6667, 0.4864], ["Si", 0.5, 0.1667, 0.4864], ["Si", 0.6667, 0.5, 0.4864], ["Si", 0.8333, 0.8333, 0.4864], ["Si", 0.6667, 1.0, 0.4864], ["Si", 0.8333, 0.3333, 0.4864], ["Si", 0.0, 0.6667, 0.4864], ["Si", 0.0, 0.1667, 0.4864], ["C", 0.1667, 0.6667, 0.4727], ["C", 0.3333, 0.0, 0.4727], ["C", 0.1667, 0.1667, 0.4727], ["C", 0.3333, 0.5, 0.4727], ["C", 0.5, 0.8333, 0.4727], ["C", 0.5, 0.3333, 0.4727], ["C", 0.6667, 0.6667, 0.4727], ["C", 0.8333, 0.0, 0.4727], ["C", 0.6667, 0.1667, 0.4727], ["C", 0.8333, 0.5, 0.4727], ["C", 0.0, 0.8333, 0.4727], ["C", 0.0, 0.3333, 0.4727], ["Si", 0.1667, 0.6667, 0.4316], ["Si", 0.3333, 0.0, 0.4316], ["Si", 0.1667, 0.1667, 0.4316], ["Si", 0.3333, 0.5, 0.4316], ["Si", 0.5, 0.8333, 0.4316], ["Si", 0.5, 0.3333, 0.4316], ["Si", 0.6667, 0.6667, 0.4316], ["Si", 0.8333, 0.0, 0.4316], ["Si", 0.6667, 0.1667, 0.4316], ["Si", 0.8333, 0.5, 0.4316], ["Si", 0.0, 0.8333, 0.4316], ["Si", 0.0, 0.3333, 0.4316], ["C", 1.0, 0.5, 0.4181], ["C", 0.1667, 0.8333, 0.4181], ["C", 0.0, 0.0, 0.4181], ["C", 0.1667, 0.3333, 0.4181], ["C", 0.3333, 0.6667, 0.4181], ["C", 0.3333, 0.1667, 0.4181], ["C", 0.5, 0.5, 0.4181], ["C", 0.6667, 0.8333, 0.4181], ["C", 0.5, 1.0, 0.4181], ["C", 0.6667, 0.3333, 0.4181], ["C", 0.8333, 0.6667, 0.4181], ["C", 0.8333, 0.1667, 0.4181], ["Si", 1.0, 0.5, 0.3769], ["Si", 0.1667, 0.8333, 0.3769], ["Si", 0.0, 0.0, 0.3769], ["Si", 0.1667, 0.3333, 0.3769], ["Si", 0.3333, 0.6667, 0.3769], ["Si", 0.3333, 0.1667, 0.3769], ["Si", 0.5, 0.5, 0.3769], ["Si", 0.6667, 0.8333, 0.3769], ["Si", 0.5, 1.0, 0.3769], ["Si", 0.6667, 0.3333, 0.3769], ["Si", 0.8333, 0.6667, 0.3769], ["Si", 0.8333, 0.1667, 0.3769], ["C", 0.1667, 0.6667, 0.3632], ["C", 0.3333, 0.0, 0.3632], ["C", 0.1667, 0.1667, 0.3632], ["C", 0.3333, 0.5, 0.3632], ["C", 0.5, 0.8333, 0.3632], ["C", 0.5, 0.3333, 0.3632], ["C", 0.6667, 0.6667, 0.3632], ["C", 0.8333, 0.0, 0.3632], ["C", 0.6667, 0.1667, 0.3632], ["C", 0.8333, 0.5, 0.3632], ["C", 0.0, 0.8333, 0.3632], ["C", 0.0, 0.3333, 0.3632], ["H", 0.1667, 0.6667, 0.3399], ["H", 0.3333, 0.0, 0.3399], ["H", 0.1667, 0.1667, 0.3399], ["H", 0.3333, 0.5, 0.3399], ["H", 0.5, 0.8333, 0.3399], ["H", 0.5, 0.3333, 0.3399], ["H", 0.6667, 0.6667, 0.3399], ["H", 0.8333, 0.0, 0.3399], ["H", 0.6667, 0.1667, 0.3399], ["H", 0.8333, 0.5, 0.3399], ["H", 0.0, 0.8333, 0.3399], ["H", 0.0, 0.3333, 0.3399], ["Si", 0.0058, 0.5069, 0.9994], ["Si", 0.1693, 0.8358, 0.9996], ["Si", 0.995, 0.9986, 0.0017], ["Si", 0.1657, 0.335, 0.0013], ["Si", 0.3343, 0.6658, 0.9976], ["Si", 0.3305, 0.165, 0.001], ["Si", 0.5027, 0.5003, 0.9987], ["Si", 0.6682, 0.8333, 0.9994], ["Si", 0.4988, 0.9997, 0.0001], ["Si", 0.6631, 0.3324, 0.0005], ["Si", 0.8344, 0.6673, 0.9994], ["Si", 0.8327, 0.1719, 0.0011], ["C", 0.1712, 0.6702, 0.0135], ["C", 0.3338, 0.0008, 0.0139], ["C", 0.164, 0.166, 0.0145], ["C", 0.3356, 0.5015, 0.0125], ["C", 0.4996, 0.8321, 0.0122], ["C", 0.4982, 0.3329, 0.0136], ["C", 0.6674, 0.6667, 0.0134], ["C", 0.8314, 0.0026, 0.014], ["C", 0.6645, 0.1674, 0.0143], ["C", 0.8333, 0.499, 0.0126], ["C", 0.001, 0.8343, 0.0134], ["C", 0.0007, 0.3375, 0.0138], ["Si", 0.168, 0.6673, 0.0544], ["Si", 0.3334, 0.9998, 0.0547], ["Si", 0.166, 0.1662, 0.0551], ["Si", 0.3342, 0.501, 0.0541], ["Si", 0.4994, 0.8324, 0.054], ["Si", 0.4998, 0.3333, 0.0547], ["Si", 0.6666, 0.6664, 0.0543], ["Si", 0.8327, 0.0003, 0.0548], ["Si", 0.666, 0.1668, 0.055], ["Si", 0.8332, 0.4995, 0.0542], ["Si", 0.0002, 0.8333, 0.0546], ["Si", 0.0, 0.3343, 0.0548], ["C", 0.1667, 0.5, 0.0683], ["C", 0.3333, 0.8333, 0.0683], ["C", 0.1667, 1.0, 0.0683], ["C", 0.3333, 0.3333, 0.0683], ["C", 0.5, 0.6667, 0.0683], ["C", 0.5, 0.1667, 0.0683], ["C", 0.6667, 0.5, 0.0683], ["C", 0.8333, 0.8333, 0.0683], ["C", 0.6667, 1.0, 0.0683], ["C", 0.8333, 0.3333, 0.0683], ["C", 0.0, 0.6667, 0.0683], ["C", 0.0, 0.1667, 0.0683], ["Si", 0.1667, 0.5, 0.1095], ["Si", 0.3333, 0.8333, 0.1095], ["Si", 0.1667, 1.0, 0.1095], ["Si", 0.3333, 0.3333, 0.1095], ["Si", 0.5, 0.6667, 0.1095], ["Si", 0.5, 0.1667, 0.1095], ["Si", 0.6667, 0.5, 0.1095], ["Si", 0.8333, 0.8333, 0.1095], ["Si", 0.6667, 1.0, 0.1095], ["Si", 0.8333, 0.3333, 0.1095], ["Si", 0.0, 0.6667, 0.1095], ["Si", 0.0, 0.1667, 0.1095], ["C", 0.1667, 0.6667, 0.1232], ["C", 0.3333, 0.0, 0.1232], ["C", 0.1667, 0.1667, 0.1232], ["C", 0.3333, 0.5, 0.1232], ["C", 0.5, 0.8333, 0.1232], ["C", 0.5, 0.3333, 0.1232], ["C", 0.6667, 0.6667, 0.1232], ["C", 0.8333, 0.0, 0.1232], ["C", 0.6667, 0.1667, 0.1232], ["C", 0.8333, 0.5, 0.1232], ["C", 0.0, 0.8333, 0.1232], ["C", 0.0, 0.3333, 0.1232], ["Si", 0.1667, 0.6667, 0.1643], ["Si", 0.3333, 0.0, 0.1643], ["Si", 0.1667, 0.1667, 0.1643], ["Si", 0.3333, 0.5, 0.1643], ["Si", 0.5, 0.8333, 0.1643], ["Si", 0.5, 0.3333, 0.1643], ["Si", 0.6667, 0.6667, 0.1643], ["Si", 0.8333, 0.0, 0.1643], ["Si", 0.6667, 0.1667, 0.1643], ["Si", 0.8333, 0.5, 0.1643], ["Si", 0.0, 0.8333, 0.1643], ["Si", 0.0, 0.3333, 0.1643], ["C", 1.0, 0.5, 0.1778], ["C", 0.1667, 0.8333, 0.1778], ["C", 0.0, 0.0, 0.1778], ["C", 0.1667, 0.3333, 0.1778], ["C", 0.3333, 0.6667, 0.1778], ["C", 0.3333, 0.1667, 0.1778], ["C", 0.5, 0.5, 0.1778], ["C", 0.6667, 0.8333, 0.1778], ["C", 0.5, 1.0, 0.1778], ["C", 0.6667, 0.3333, 0.1778], ["C", 0.8333, 0.6667, 0.1778], ["C", 0.8333, 0.1667, 0.1778], ["Si", 1.0, 0.5, 0.219], ["Si", 0.1667, 0.8333, 0.219], ["Si", 0.0, 0.0, 0.219], ["Si", 0.1667, 0.3333, 0.219], ["Si", 0.3333, 0.6667, 0.219], ["Si", 0.3333, 0.1667, 0.219], ["Si", 0.5, 0.5, 0.219], ["Si", 0.6667, 0.8333, 0.219], ["Si", 0.5, 1.0, 0.219], ["Si", 0.6667, 0.3333, 0.219], ["Si", 0.8333, 0.6667, 0.219], ["Si", 0.8333, 0.1667, 0.219], ["C", 0.1667, 0.6667, 0.2327], ["C", 0.3333, 0.0, 0.2327], ["C", 0.1667, 0.1667, 0.2327], ["C", 0.3333, 0.5, 0.2327], ["C", 0.5, 0.8333, 0.2327], ["C", 0.5, 0.3333, 0.2327], ["C", 0.6667, 0.6667, 0.2327], ["C", 0.8333, 0.0, 0.2327], ["C", 0.6667, 0.1667, 0.2327], ["C", 0.8333, 0.5, 0.2327], ["C", 0.0, 0.8333, 0.2327], ["C", 0.0, 0.3333, 0.2327], ["H", 0.1667, 0.6667, 0.256], ["H", 0.3333, 0.0, 0.256], ["H", 0.1667, 0.1667, 0.256], ["H", 0.3333, 0.5, 0.256], ["H", 0.5, 0.8333, 0.256], ["H", 0.5, 0.3333, 0.256], ["H", 0.6667, 0.6667, 0.256], ["H", 0.8333, 0.0, 0.256], ["H", 0.6667, 0.1667, 0.256], ["H", 0.8333, 0.5, 0.256], ["H", 0.0, 0.8333, 0.256], ["H", 0.0, 0.3333, 0.256], ["O", 0.8415, 0.6696, 0.9648], ["Al", 0.3089, 0.3343, 0.9013], ["Ba", 0.3447, 0.0309, 0.9185], ["O", 0.335, 0.9319, 0.7786], ["Al", 0.7351, 0.0774, 0.8927], ["O", 0.0311, 0.5305, 0.9642], ["O", 0.5118, 0.4924, 0.9635], ["Al", 0.8805, 0.6649, 0.9278], ["O", 0.353, 0.6871, 0.6322], ["O", 0.5409, 0.8697, 0.6826], ["O", 0.6441, 0.1228, 0.7133], ["O", 0.9174, 0.2482, 0.7472], ["Al", 0.0197, 0.0431, 0.8044], ["Ba", 0.822, 0.8734, 0.6781], ["Ba", 0.147, 0.7554, 0.8611], ["O", 0.6253, 0.138, 0.7709], ["O", 0.4819, 0.8293, 0.747], ["Al", 0.5763, 0.7619, 0.8659], ["O", 0.916, 0.1149, 0.8222], ["O", 0.0141, 0.4968, 0.6336], ["O", 0.979, 0.8915, 0.8251], ["O", 0.8212, 0.1885, 0.9658], ["Al", 0.7186, 0.0515, 0.8257], ["Al", 0.3978, 0.6743, 0.9225], ["O", 0.4823, 0.3113, 0.8291], ["Ba", 0.6794, 0.3852, 0.8653], ["O", 0.1996, 0.1665, 0.8102], ["Al", 0.8899, 0.7908, 0.759], ["O", 0.6608, 0.3404, 0.6322], ["O", 0.7724, 0.4119, 0.7389], ["O", 0.2583, 0.0614, 0.7342], ["Al", 0.1627, 0.6921, 0.9427], ["O", 0.4565, 0.3236, 0.9122], ["O", 0.5921, 0.9123, 0.804], ["O", 0.8201, 0.706, 0.7246], ["Al", 0.6639, 0.4948, 0.6481], ["O", 0.6458, 0.1537, 0.9118], ["O", 0.2876, 0.4942, 0.9031], ["O", 0.1019, 0.4498, 0.8441], ["Ba", 0.51, 0.6347, 0.7961], ["Al", 0.3143, 0.6828, 0.7319], ["O", 0.9918, 0.0092, 0.965], ["O", 0.2732, 0.3265, 0.8632], ["O", 0.0108, 0.1086, 0.7071], ["O", 0.2532, 0.799, 0.7189], ["O", 0.7732, 0.683, 0.7874], ["Al", 0.0983, 0.3933, 0.7348], ["Al", 0.5863, 0.4211, 0.9392], ["O", 0.3683, 0.5775, 0.7106], ["Al", 0.6607, 0.1605, 0.9497], ["O", 0.2104, 0.3153, 0.7408], ["Al", 0.7019, 0.5167, 0.7231], ["Al", 0.9439, 0.2802, 0.8418], ["Ba", 0.0036, 0.3511, 0.9247], ["O", 0.3265, 0.6598, 0.9609], ["O", 0.7317, 0.508, 0.9161], ["Ba", 0.9876, 0.0084, 0.8758], ["Al", 0.506, 0.9541, 0.7767], ["O", 0.1586, 0.1849, 0.9163], ["Al", 0.5953, 0.9365, 0.7174], ["Al", 0.22, 0.8918, 0.7484], ["O", 0.8923, 0.8255, 0.9163], ["Al", 0.5086, 0.8441, 0.6464], ["O", 0.6905, 0.4794, 0.6846], ["Al", 0.9163, 0.0796, 0.7397], ["Al", 0.1557, 0.1647, 0.9533], ["O", 0.3125, 0.1547, 0.6308], ["Al", 0.1832, 0.1302, 0.7094], ["Ba", 0.2382, 0.4391, 0.6614], ["O", 0.5081, 0.0146, 0.9646], ["O", 0.157, 0.3188, 0.9659], ["Ba", 0.4305, 0.2292, 0.7772], ["O", 0.6819, 0.837, 0.9645], ["O", 0.6844, 0.7154, 0.8444], ["O", 0.85, 0.1613, 0.6315], ["O", 0.1616, 0.8472, 0.6316], ["O", 0.402, 0.6536, 0.8492], ["O", 0.654, 0.8331, 0.6307], ["Al", 0.2645, 0.4893, 0.862], ["O", 0.7726, 0.2402, 0.8281], ["O", 0.8159, 0.652, 0.6329], ["Ba", 0.4485, 0.1275, 0.6807], ["O", 0.8239, 0.0348, 0.9183], ["O", 0.1805, 0.837, 0.9641], ["O", 0.533, 0.461, 0.7396], ["O", 0.3302, 0.2923, 0.6933], ["Ba", 0.9528, 0.5297, 0.7872], ["Al", 0.8288, 0.7194, 0.8249], ["O", 0.1526, 0.9914, 0.6812], ["O", 0.1826, 0.5547, 0.756], ["O", 0.8958, 0.2198, 0.877], ["O", 0.4979, 0.9915, 0.6315], ["O", 0.0047, 0.9998, 0.6303], ["O", 0.2589, 0.0525, 0.8652], ["O", 0.3072, 0.1572, 0.9656], ["O", 0.752, 0.9433, 0.7275], ["O", 0.9524, 0.9854, 0.7677], ["O", 0.6597, 0.9617, 0.8615], ["Al", 0.7398, 0.2351, 0.7433], ["O", 0.8918, 0.6047, 0.8368], ["Ba", 0.0473, 0.6795, 0.6829], ["Al", 0.3745, 0.4226, 0.7219], ["Al", 0.1564, 0.001, 0.6444], ["O", 0.0452, 0.7769, 0.7608], ["O", 0.2995, 0.7603, 0.9137], ["O", 0.558, 0.7425, 0.9035], ["Ba", 0.8335, 0.2926, 0.6719], ["Al", 0.3075, 0.2017, 0.8417], ["O", 0.6442, 0.3147, 0.9632], ["Al", 0.8254, 0.905, 0.9403], ["O", 0.066, 0.4438, 0.7], ["O", 0.0314, 0.6585, 0.9148], ["O", 0.5107, 0.4955, 0.6326]]}, "definitions": "The barrier for holes is the channel's valence edge less the insulator's, and that for electrons is the insulator's conduction edge less the channel's. By our own rule, the glass's valence edge passes over one filled level for every 20 anions, which in oxides usually puts it 0.2 to 0.7 eV under the highest, and with nitrogen can put it further. Its conduction edge passes over up to as many empty levels that are spread over fewer than ten atoms.", "run_times": ["r²SCAN and HSE06 on the channel's crystal (8 atoms): 8 s on 16 vCPUs (Intel Xeon).", "melt, quench and vibrations of the glass with PET-MAD, 6 runs (113 atoms): 2,068 to 2,404 s each on 4 vCPUs (AMD EPYC).", "r²SCAN relaxation of the glass in the DFT code, 6 runs (113 atoms): 82 to 566 s each on 16 vCPUs (AMD EPYC, Intel Xeon).", "levels of the glass in the DFT code, once with HSE06 and twice with dielectric-dependent PBE0, 6 runs (113 atoms): 191 to 812 s each on 16 vCPUs (AMD EPYC, Intel Xeon).", "melt and quench of the insulator on the channel with PET-MAD, 10 runs (281 atoms): 620 to 1,746 s each on 16 vCPUs (AMD EPYC, Intel Xeon).", "r²SCAN relaxation of the stack in the DFT code, 10 runs (377 atoms): 196 to 502 s each on 16 vCPUs (Intel Xeon)."]}